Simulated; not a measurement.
{"formula": "Tm2S3", "space_group": "Ia-3", "property": "the f ion's valence, multiplet and levels, and the gap that they leave", "method": {"name": "the Hubbard-I limit, starting from the crystal as relaxed in r²SCAN", "program": "Elk 10.2.4; Quantum ESPRESSO 7.5 for the free ion's tabulated level and orbital", "run_in": "PBEsol", "as_run": ["Hubbard-I limit, from all-electron PBEsol without spin in Elk, with Tm's 4f electrons held in its core. The model omits their mixing with the bands, and their crystal field. The count is changed on every Tm at once, so a dilute one's levels may differ."], "by_quantity": ["effective moment of the f ion: the free ion's multiplets, at 300 K", "position of the lowest empty 4f level, valence of the f ion: Hubbard-I limit"], "in_general": "All-electron PBEsol holds the f electrons in the core. Half an electron more or fewer gives the energy to gain or lose one. The free ion's multiplets are added, scaled to the lanthanides' measured spectra and ionisation energies (NIST). Mixing, crystal field and relaxation are left out. The loss energy is within 0.4 eV of EuO's and Ce₂O₃'s measured gaps, the gain energy 1 eV under Eu₂O₃'s (arXiv:1203.6771, cond-mat/0503667). Elk gives the crystal's levels, Quantum ESPRESSO the free ion's level and orbital, and TRIQS its multiplets. Our own scripts integrate the orbital's repulsion, add these up and choose the valence.", "caveats": ["PBEsol puts the filled bands too high.", "The f level, and any gap that it sets, moves by about 0.3 eV with the size of the sphere in which the f electrons are held.", "Our PAW files hold the 4f electrons of Tm in the core, as those of a trivalent ion, so its 4f moments and levels are left out unless a method treats that shell by name."]}, "notes": ["Hubbard-I limit, from all-electron PBEsol without spin in Elk, with Tm's 4f electrons held in its core. The model omits their mixing with the bands, and their crystal field. The count is changed on every Tm at once, so a dilute one's levels may differ."], "structure": {"cell": {"a": 12.488}, "sites": [["Tm", "8a", 0, 0, 0], ["Tm", "24d", 0.2981, 0, 0.25], ["S", "48e", 0.0892, 0.1434, 0.6335]], "relaxed_in": "r²SCAN", "starting_structure": "a measured one from the Crystallography Open Database"}, "values": {"f_ion's_valence_in_the_Hubbard-I_limit": 3, "energy_to_lift_an_f_electron_into_the_empty_bands_in_the_Hubbard-I_limit_in_eV": 6.1, "energy_to_bring_an_electron_from_the_filled_bands_into_the_f_shell_in_the_Hubbard-I_limit_in_eV": 3.4, "gap_in_the_Hubbard-I_limit_where_it_is_zero_or_a_4f_level_sets_it_in_eV": null, "PBEsol_gap_of_the_bands_other_than_f_at_the_valence_in_the_Hubbard-I_limit_in_eV": 2.1, "free_f_ion's_effective_moment_at_300_K_in_μB": 7.6}, "notes_on_the_results": {"notes": ["Tm is trivalent here, with twelve 4f electrons. For each Tm, it would cost 6.1 eV to lift one into the empty bands and 3.4 eV to bring one in from the filled bands.", "With trivalent Tm, the other bands have a gap of 2.1 eV, which PBEsol usually makes 1 to 2 eV too small. PBEsol puts the filled bands too high. With Eu³⁺ filling the cells of 15 hosts, the cost of gaining an electron came out 0.2 to 2 eV under the peak of its charge-transfer absorption in them (Dorenbos, J. Mater. Chem. C 11, 8129, 2023), and least so beside Ti, V or S. The 4f levels lie outside that gap, though they may lie just inside the true one.", "Before rounding, the two costs add up to 9.5 eV. Of that, 2.1 eV is the bands' gap, and −0.9 eV comes from Hund's rules and spin–orbit coupling. The other 8.3 eV is mostly the screened repulsion U between evenly spread 4f electrons, and partly the Fermi level's shift as the other bands fill or empty.", "The free ion's ground multiplet is ³H6, with g = 1.17 and a saturated moment of 7.0 μB, and the next lies 639 meV higher. Its effective moment at 300 K is 7.6 μB.", "Leaving the ion in an excited multiplet gives further strong peaks, which cost up to 5.5 eV more in photoemission."]}, "run_times": {"this_calculation": ["Elk, PBEsol all-electron ground state with f electrons in the core, 3 runs (40 atoms): 20 to 40 min each on 16 vCPUs, summing to 82 min."]}}